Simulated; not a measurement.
{"material": "amorphous SiO₂/largely crystalline HfO₂ with an oxide layer of 50% Ce and 50% Gd", "family": "dipole layers between amorphous silica and largely crystalline hafnia", "design": {"dopant": "Ce", "codopant": "Gd", "share": 50}, "added_cations_1e14_per_cm2": {"Ce": 3.63, "Gd": 3.63}, "method": "Learned potentials made this structure. NEP89 quenched the two films, and PET-MAD relaxed them, and then, with every mass set to 25 u, melted the middle of the stack at 5000 K, held it at 3200 K for 4.5 ps, cooled it to 1400 K in 9 ps and then to 100 K, and relaxed it. r²SCAN in VASP at 420 eV (PAW, Γ point, dipole correction) then relaxed it for up to 12 steps, towards 0.12 eV/Å. Atoms tagged 0 stayed where the potentials put them, and those tagged 2 moved as one body. A threshold shift is the vacuum step of a blank, which is the same stack with a layer of HfO₂, less this stack's. The learned potential is poor for open 4f shells, so it melted Y in place of Gd, and only the DFT relaxation tells the two apart. There Gd is trivalent, with its 4f electrons held in the core, so their levels are left out of the gap. Our DFT code has no PAW file of Eu, Gd or Yb with 4f in the core, so VASP calculated these cells. The undoped ones are our DFT code's.", "check_against_measurements": "This method missed its check: for six elements, differences between mean shifts were 0.32 V off, where 0.25 was allowed and predicting no change gives 0.44. That supports a large change's direction, and not its size. The other quantities are unchecked. No measured shift was compared for Ce. Measured with Gd alone, in other stacks: about −0.35 V from a cap of unknown dose, though +0.11 V without the gate's silicon overlayer (Caraveo-Frescas et al., Applied Physics Letters, 2012).", "limits": "There is no silicon channel, gate metal or fixed charge, and the layer was put at the interface by hand. The potentials have no explicit long-range electrostatics. PET-MAD's energies favour large dipoles more than r²SCAN's do, so it probably exaggerates differences between layers. The slab's free faces can set its gap. The melt's height is fixed by an assumed volume for each oxide, which the added thickness mostly repeats.", "note": "This is one small glass. Its step scatters from glass to glass by 0.6 to 1.2 V, depending on the layer, so only the mean of many is a prediction. A state's shares are of its weight inside VASP's PAW spheres, and another division would give other shares.", "zero_of_the_shifts": "The blank only adds HfO₂ to HfO₂, which should shift nothing, yet its vacuum step lies 0.26 ± 0.05 V from that of the stack with no layer, for an unknown cause. So the zero of these shifts is unsure by about that much, and those from the blank were mostly more negative than the measured ones.", "threshold_shift_of_all_cells_V": {"mean": -0.372, "standard_error": 0.061, "cells": 125, "mean_from_the_stack_with_no_layer": -0.116}, "r2SCAN": {"vacuum_step_hafnia_less_silica_eV": -0.017, "slab_gap_eV": 1.147, "highest_filled_state_shares": {"Si": 0.0, "O": 0.95, "Hf": 0.05, "Gd": 0.0, "Ce": 0.0}, "lowest_empty_state_shares": {"Si": 0.0, "O": 0.01, "Hf": 0.0, "Gd": 0.0, "Ce": 0.99}, "threshold_shift_V": -2.004, "largest_force_left_eV_per_angstrom": 0.16, "dopants": {"Ce": {"effective_coordination_number": 5.19, "oxygen_bond_angstrom": 2.241, "share_of_its_oxygens_on_Si": 0.4, "share_of_its_oxygens_on_Hf": 0.65}, "Gd": {"effective_coordination_number": 5.19, "oxygen_bond_angstrom": 2.26, "share_of_its_oxygens_on_Si": 0.39, "share_of_its_oxygens_on_Hf": 0.65}}, "Si_O_Si_bridges": 41, "oxygens_on_one_Si": 14, "O_O_bonds": 0}, "structure_from_the_learned_potentials": {"cell_angstrom": [10.5, 10.5, 29.0], "elements": "Si O O Si O O Si O O O O O O O O O O O Si Si O Si O O O O Si Si O O Si O O Si Si O Si O Si Si O O O O Si Si O O O O O O O Si Si O O O Si Si Si O O Si O O O Si O O O Si O Hf Hf O Hf O O O Hf O O Hf O O O O O O Hf Hf Hf O O O O Hf O Hf Hf O O Hf Hf O O Hf O Hf Hf O Hf O Hf O Hf O O O O O Hf O O Hf O O O Hf O O O O O O O O O O O Hf O Hf Gd O Gd O O O O Gd O Ce O O Gd Ce O Ce O O O O Ce O", "tags": "1101100101110010011011110110010001000101000001111001001000110110100010101112221221122122211212112222111212211222211211112211221211212112212211121111111111111111111111", "positions_angstrom": [[4.525, 8.113, 10.103], [3.647, 6.848, 9.511], [6.627, 9.704, 5.227], [0.156, 0.432, 11.193], [6.928, 6.079, 12.146], [6.718, 4.893, 7.421], [4.509, 2.993, 8.134], [5.902, 2.91, 9.04], [7.6, 8.615, 7.519], [6.792, 0.73, 12.429], [2.096, 3.177, 12.738], [7.343, 10.42, 9.585], [5.556, 5.339, 5.084], [1.045, 4.351, 5.745], [4.048, 9.624, 9.612], [8.348, 3.036, 8.084], [1.243, 9.675, 5.358], [7.578, 4.789, 9.898], [0.385, 5.859, 10.875], [0.204, 8.68, 6.135], [5.207, 7.039, 13.881], [3.06, 10.069, 15.665], [1.427, 7.579, 14.945], [0.646, 7.118, 9.879], [4.457, 6.346, 7.204], [9.313, 0.288, 12.066], [1.528, 4.568, 13.292], [7.862, 9.688, 6.304], [9.864, 2.401, 6.048], [0.518, 4.41, 10.173], [4.021, 10.445, 8.244], [7.293, 3.114, 5.636], [2.915, 6.08, 5.111], [0.907, 2.932, 9.691], [3.371, 5.82, 8.266], [4.822, 3.277, 6.555], [7.117, 3.914, 8.665], [0.455, 9.717, 10.189], [1.555, 5.878, 6.0], [7.99, 5.098, 11.451], [3.652, 4.265, 8.684], [3.831, 10.454, 5.124], [1.917, 5.953, 7.582], [3.85, 1.557, 8.333], [6.113, 4.17, 6.082], [2.552, 1.881, 11.889], [6.114, 8.03, 9.7], [1.494, 5.797, 12.102], [5.696, 7.594, 16.668], [1.891, 1.73, 5.976], [5.171, 9.845, 7.262], [2.288, 2.392, 10.332], [8.015, 0.734, 6.793], [0.844, 2.901, 6.481], [6.757, 7.022, 13.501], [9.223, 9.119, 5.626], [2.683, 10.059, 7.408], [0.941, 3.118, 8.094], [10.414, 8.475, 9.296], [7.414, 8.88, 9.135], [2.395, 0.167, 5.922], [0.106, 4.477, 14.041], [9.399, 5.91, 11.477], [8.362, 2.306, 6.614], [2.563, 5.203, 14.346], [4.749, 7.971, 5.205], [0.517, 7.113, 5.743], [4.431, 6.442, 5.589], [8.846, 8.236, 9.628], [0.293, 8.938, 7.742], [10.287, 1.808, 10.247], [5.069, 9.499, 5.663], [5.065, 2.16, 18.108], [6.453, 2.126, 19.704], [6.09, 1.593, 16.246], [3.774, 9.192, 22.097], [4.892, 7.444, 22.385], [6.257, 0.441, 23.858], [10.488, 7.433, 20.307], [3.773, 5.697, 22.097], [4.889, 0.442, 22.383], [6.308, 3.281, 15.381], [7.438, 1.652, 17.697], [7.555, 9.186, 23.486], [3.774, 2.195, 22.095], [7.701, 8.945, 18.376], [9.025, 5.69, 22.097], [6.301, 2.187, 21.899], [8.699, 0.436, 23.908], [2.353, 0.229, 19.821], [8.196, 10.452, 13.946], [2.306, 9.191, 23.49], [1.299, 5.834, 19.843], [3.45, 3.944, 23.909], [9.943, 7.217, 16.562], [2.335, 4.099, 19.889], [8.699, 3.935, 23.907], [4.889, 3.945, 22.383], [8.704, 7.438, 23.914], [7.552, 2.186, 23.484], [0.462, 8.989, 16.057], [7.636, 3.746, 19.71], [5.022, 0.57, 20.2], [2.304, 2.193, 23.485], [4.061, 7.424, 17.861], [1.008, 3.943, 23.859], [9.026, 9.186, 22.096], [6.315, 9.319, 19.774], [2.762, 5.88, 17.224], [10.143, 7.438, 22.389], [10.139, 3.938, 22.384], [1.055, 9.181, 21.906], [7.554, 5.687, 23.486], [7.555, 0.476, 20.067], [1.126, 9.109, 19.798], [3.456, 7.445, 23.916], [1.111, 2.24, 19.718], [7.912, 5.927, 18.488], [6.402, 0.106, 14.918], [2.419, 2.148, 18.164], [6.302, 9.184, 21.902], [6.262, 7.438, 23.859], [9.209, 4.153, 18.469], [10.34, 4.005, 20.291], [6.258, 3.941, 23.857], [2.304, 5.693, 23.489], [10.388, 0.4, 20.263], [1.051, 2.186, 21.901], [5.147, 3.863, 20.229], [3.742, 0.574, 18.464], [6.302, 5.688, 21.901], [0.281, 9.464, 18.01], [1.052, 5.687, 21.903], [2.832, 8.986, 16.896], [1.553, 0.05, 15.359], [3.45, 0.444, 23.908], [9.024, 2.186, 22.093], [5.07, 5.676, 18.332], [1.012, 7.438, 23.864], [1.008, 0.443, 23.859], [5.576, 7.423, 20.213], [6.396, 5.517, 19.776], [2.491, 7.525, 19.44], [10.14, 0.437, 22.384], [7.862, 1.566, 10.856], [0.336, 5.336, 18.201], [3.71, 3.982, 18.28], [8.068, 3.622, 12.116], [4.2, 8.214, 11.677], [7.677, 6.292, 14.648], [10.122, 2.314, 18.359], [3.16, 7.212, 13.543], [3.65, 9.361, 14.32], [8.284, 3.844, 14.582], [9.181, 4.37, 16.427], [9.149, 9.542, 15.45], [9.036, 0.327, 18.454], [0.859, 5.689, 16.038], [3.982, 1.28, 12.216], [7.722, 7.375, 16.754], [8.58, 1.784, 14.614], [1.435, 0.707, 12.105], [4.076, 0.698, 16.282], [4.796, 9.31, 18.462], [5.173, 10.016, 12.897], [7.214, 8.596, 13.23]]}, "structure_after_r2SCAN": {"cell_angstrom": [10.5, 10.5, 29.0], "elements": "Si O O Si O O Si O O O O O O O O O O O Si Si O Si O O O O Si Si O O Si O O Si Si O Si O Si Si O O O O Si Si O O O O O O O Si Si O O O Si Si Si O O Si O O O Si O O O Si O Hf Hf O Hf O O O Hf O O Hf O O O O O O Hf Hf Hf O O O O Hf O Hf Hf O O Hf Hf O O Hf O Hf Hf O Hf O Hf O Hf O O O O O Hf O O Hf O O O Hf O O O O O O O O O O O Hf O Hf Gd O Gd O O O O Gd O Ce O O Gd Ce O Ce O O O O Ce O", "tags": "1101100101110010011011110110010001000101000001111001001000110110100010101112221221122122211212112222111212211222211211112211221211212112212211121111111111111111111111", "positions_angstrom": [[4.525, 8.114, 10.108], [3.644, 6.849, 9.51], [6.627, 9.704, 5.227], [0.151, 0.395, 11.187], [6.878, 6.134, 12.128], [6.718, 4.893, 7.421], [4.509, 2.993, 8.134], [5.902, 2.91, 9.031], [7.6, 8.615, 7.519], [6.793, 0.739, 12.427], [2.029, 3.158, 12.758], [7.302, 10.422, 9.579], [5.556, 5.339, 5.084], [1.045, 4.351, 5.745], [4.048, 9.619, 9.603], [8.348, 3.036, 8.084], [1.243, 9.675, 5.358], [7.564, 4.78, 9.907], [0.33, 5.832, 10.862], [0.204, 8.68, 6.135], [5.162, 7.059, 13.882], [3.033, 10.061, 15.698], [1.299, 7.602, 14.886], [0.606, 7.07, 9.841], [4.457, 6.346, 7.204], [9.302, 0.246, 12.048], [1.481, 4.565, 13.295], [7.862, 9.688, 6.304], [9.864, 2.401, 6.048], [0.4, 4.373, 10.169], [4.021, 10.445, 8.244], [7.293, 3.114, 5.636], [2.915, 6.08, 5.111], [0.876, 2.918, 9.691], [3.371, 5.82, 8.266], [4.822, 3.277, 6.555], [7.117, 3.914, 8.665], [0.474, 9.668, 10.205], [1.555, 5.878, 6.0], [7.945, 5.135, 11.464], [3.652, 4.265, 8.684], [3.831, 10.454, 5.124], [1.917, 5.953, 7.582], [3.85, 1.557, 8.333], [6.113, 4.17, 6.082], [2.534, 1.89, 11.891], [6.107, 8.016, 9.684], [1.455, 5.758, 12.067], [5.639, 7.696, 16.64], [1.891, 1.73, 5.976], [5.171, 9.845, 7.262], [2.27, 2.424, 10.339], [8.015, 0.734, 6.793], [0.844, 2.901, 6.481], [6.714, 7.05, 13.506], [9.223, 9.119, 5.626], [2.683, 10.059, 7.408], [0.941, 3.118, 8.094], [10.406, 8.455, 9.292], [7.399, 8.882, 9.136], [2.395, 0.167, 5.922], [0.051, 4.507, 14.033], [9.354, 5.946, 11.48], [8.362, 2.306, 6.614], [2.522, 5.212, 14.333], [4.749, 7.971, 5.205], [0.517, 7.113, 5.743], [4.431, 6.442, 5.589], [8.836, 8.251, 9.624], [0.293, 8.938, 7.742], [10.283, 1.758, 10.222], [5.069, 9.499, 5.663], [5.073, 2.202, 18.152], [6.458, 2.182, 19.76], [6.037, 1.604, 16.31], [3.799, 9.256, 22.127], [4.917, 7.508, 22.416], [6.282, 0.505, 23.888], [10.488, 7.497, 20.343], [3.798, 5.761, 22.127], [4.914, 0.507, 22.413], [6.295, 3.263, 15.414], [7.434, 1.678, 17.667], [7.58, 9.25, 23.516], [3.799, 2.259, 22.125], [7.613, 8.978, 18.377], [9.05, 5.754, 22.127], [6.326, 2.251, 21.929], [8.724, 0.501, 23.938], [2.361, 0.242, 19.874], [8.19, 10.502, 13.949], [2.332, 9.255, 23.52], [1.264, 5.889, 19.882], [3.475, 4.008, 23.939], [9.892, 7.275, 16.59], [2.322, 4.179, 19.884], [8.724, 3.999, 23.937], [4.914, 4.009, 22.413], [8.729, 7.502, 23.944], [7.577, 2.25, 23.514], [0.427, 9.011, 16.074], [7.625, 3.785, 19.706], [5.026, 0.632, 20.241], [2.329, 2.257, 23.515], [4.01, 7.465, 17.843], [1.033, 4.007, 23.889], [9.051, 9.25, 22.127], [6.275, 9.36, 19.805], [2.75, 5.926, 17.174], [10.168, 7.502, 22.419], [10.164, 4.002, 22.414], [1.08, 9.246, 21.936], [7.58, 5.751, 23.516], [7.535, 0.518, 20.078], [1.13, 9.153, 19.838], [3.481, 7.509, 23.946], [1.098, 2.295, 19.763], [7.926, 5.982, 18.57], [6.405, 0.181, 14.917], [2.415, 2.167, 18.244], [6.328, 9.248, 21.932], [6.287, 7.502, 23.89], [9.211, 4.209, 18.509], [10.336, 4.082, 20.317], [6.283, 4.005, 23.888], [2.329, 5.757, 23.519], [10.402, 0.46, 20.287], [1.076, 2.251, 21.931], [5.157, 3.93, 20.255], [3.753, 0.636, 18.568], [6.327, 5.752, 21.931], [0.309, 9.477, 18.03], [1.077, 5.751, 21.934], [2.797, 8.847, 16.783], [1.536, 0.087, 15.436], [3.475, 0.508, 23.938], [9.049, 2.25, 22.124], [5.089, 5.783, 18.364], [1.038, 7.502, 23.894], [1.034, 0.507, 23.889], [5.611, 7.478, 20.278], [6.389, 5.575, 19.826], [2.456, 7.552, 19.426], [10.165, 0.501, 22.414], [7.85, 1.602, 10.848], [0.324, 5.401, 18.213], [3.71, 4.048, 18.262], [8.027, 3.673, 12.15], [4.209, 8.236, 11.678], [7.631, 6.306, 14.644], [10.121, 2.384, 18.408], [3.096, 7.239, 13.535], [3.6, 9.435, 14.297], [8.259, 3.876, 14.598], [9.14, 4.423, 16.468], [9.156, 9.625, 15.442], [9.031, 0.355, 18.462], [0.802, 5.732, 16.047], [3.98, 1.314, 12.196], [7.656, 7.353, 16.819], [8.662, 1.825, 14.476], [1.437, 0.691, 12.085], [4.066, 0.637, 16.377], [4.699, 9.325, 18.538], [5.165, 10.043, 12.935], [7.173, 8.626, 13.253]]}, "run_times": ["melt and quench of 2 cells with the learned potential PET-MAD, 64 runs (166 atoms): 2,301 to 6,951 s each on 4 vCPUs (AMD EPYC, Intel Xeon).", "r²SCAN relaxation in VASP, 128 runs (166 atoms): 1,410 to 22,341 s each on 16 vCPUs (AMD EPYC, Intel Xeon).", "HSE06 single point in VASP, 4 runs (166 atoms): 1,555 to 2,785 s each on 16 vCPUs (AMD EPYC, Intel Xeon)."]}